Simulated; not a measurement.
{"material": "amorphous Hf₆₇Al₂₃Mg₁₀ oxide", "family": "amorphous high-κ oxides", "design": {"base": "Hf", "second": "Al", "second_percent": 23, "third": "Mg", "third_percent": 10, "fourth": null, "fourth_percent": 0, "nitrogen": 0}, "nominal_atomic_percent": {"Al": 8.26, "Hf": 24.06, "Mg": 3.59, "O": 64.09}, "method": "One cell of this glass, which learned potentials quenched from the melt and DFT then relaxed. One cell's values scatter about the glass's. Springs kept the hot anions from pairing. So fast a quench leaves more disorder than a real glass has, and the composition may really crystallise or unmix. VASP then calculated the cells in r²SCAN+rVV10 at one k-point, without spin. A cell counts as relaxed if no force is over 0.15 eV/Å. A learned potential proposes how the ions follow a strain or a field, and directions in which it slides are pinned. That can leave one cell's modulus a fifth too high. The moduli are Voigt's averages, an upper bound. Neighbours are counted within 1.32 times the cation's usual distance to its three nearest anions, and their means are over the cations. The mean bond length averages each kind of bond's median. The formation energy is from the elements' crystals and molecules, whose runs had their own cutoff and k-meshes, with no correction. The electrons' responses are plain r²SCAN's. The spectrum is of independent electrons on a finer mesh, with the empty bands raised by HSE06's shift. Tauc's line is fitted where α is 30,000 to 200,000 per cm, and no gap is given where it ends well below the cells' lowest transitions. The index is at 633 nm, from ε∞ in a finite field, with that spectrum's dispersion.", "check_against_measurements": {"summary": "Against measurements on dense films and bulk glasses of oxides and oxynitrides, this method's mean error, and its root-mean-square error in a change, were: density 1% low and 5% (45 cases); Young's modulus 18% low and 21% (29 cases); index 1% high and 3% (34 cases); dielectric constant κ 3% low and 37% (76 cases); Tauc gap 13% low and 23% (31 cases, and 1 with no value). Over amorphous materials of all sorts, they were 1% high and 2% for 50 bond lengths, and 1% high and 13% for 53 coordination numbers. No formation energy or thermal conductivity was compared.", "properties": {"density": {"bar": "met", "least_change_taken_as_resolved": "12%"}, "Young's modulus": {"bar": "missed, with an error in a change of 21% (23% among films), against a bar of 11% and 64% for predicting no change", "least_change_taken_as_resolved": "26%"}, "refractive index": {"bar": "missed, with an error in a change of 4.1% among films, against a bar of 3.5% and 19% for predicting no change", "least_change_taken_as_resolved": "7%"}, "dielectric constant κ": {"bar": "missed, with an error in a change of 37% (45% among films), against a bar of 15% and 90% for predicting no change", "least_change_taken_as_resolved": "57%"}, "Tauc gap": {"bar": "missed, with an error in a change of 23%, against a bar of 9% and 39% for predicting no change", "least_change_taken_as_resolved": "26%"}, "mean bond length": {"bar": "missed, with an error in a change of 2.7% among films, against a bar of 2% and 22% for predicting no change", "least_change_taken_as_resolved": "4%"}, "mean coordination number": {"bar": "missed, with an error in a change of 13% (15% among films), against a bar of 10% and 69% for predicting no change", "least_change_taken_as_resolved": "17%"}}}, "atoms_in_the_cell": {"Al": 8, "Hf": 24, "Mg": 3, "O": 63}, "density_g_per_cm3": 8.325, "youngs_modulus_gpa": 163.293, "mean_coordination": 6.171, "mean_bond_length_angstrom": 2.068, "formation_energy_ev_per_atom": -3.602, "bulk_modulus_gpa": 136.812, "shear_modulus_gpa": 62.753, "failures": [], "structure_from_the_learned_potential": {"cubic_cell_side_angstrom": 10.38, "positions_angstrom": {"Al": [[4.862, 5.562, 9.324], [10.3, 1.609, 6.897], [2.423, 2.509, 2.247], [5.317, 2.762, 9.151], [4.462, 0.327, 1.416], [8.102, 1.815, 1.986], [9.451, 4.958, 1.854], [8.32, 7.79, 6.599]], "Hf": [[1.522, 9.24, 1.707], [9.825, 10.073, 4.345], [0.427, 6.294, 9.348], [2.399, 6.093, 1.535], [2.766, 9.609, 4.846], [7.058, 6.105, 4.234], [1.958, 3.657, 5.24], [2.954, 0.928, 7.567], [9.172, 4.712, 6.712], [5.58, 8.37, 7.182], [7.457, 1.105, 6.587], [3.241, 8.347, 9.331], [7.841, 6.804, 9.629], [5.348, 3.544, 1.69], [5.389, 7.754, 1.21], [6.671, 10.335, 9.808], [5.112, 1.526, 4.289], [2.166, 3.762, 8.709], [0.254, 6.513, 4.095], [0.524, 0.917, 10.013], [8.348, 3.039, 9.521], [5.295, 4.121, 6.385], [0.545, 8.951, 7.433], [3.043, 6.641, 6.305]], "Mg": [[5.823, 8.905, 4.105], [8.534, 9.0, 1.858], [4.11, 5.27, 3.729]], "O": [[4.185, 8.267, 5.526], [4.046, 3.971, 9.861], [9.953, 0.414, 8.178], [2.26, 1.842, 9.244], [5.333, 8.652, 9.537], [0.08, 4.413, 5.205], [7.134, 7.167, 7.802], [6.429, 0.13, 5.063], [9.376, 6.168, 0.512], [5.824, 4.47, 8.256], [3.626, 0.883, 5.575], [8.828, 3.376, 1.479], [4.104, 6.827, 2.465], [4.081, 3.382, 4.722], [1.326, 0.109, 6.264], [6.68, 7.664, 2.803], [6.513, 3.397, 0.124], [6.87, 1.836, 8.523], [9.27, 6.57, 5.778], [5.003, 1.169, 10.214], [10.247, 9.709, 0.805], [1.52, 7.6, 0.251], [1.295, 10.112, 3.561], [4.293, 2.407, 7.683], [1.741, 1.151, 1.308], [1.634, 4.96, 10.258], [1.871, 7.347, 8.041], [9.572, 8.27, 3.483], [8.602, 4.992, 8.777], [5.959, 4.878, 3.004], [4.943, 5.864, 5.397], [4.12, 1.884, 2.292], [1.481, 7.986, 5.625], [6.26, 2.449, 5.765], [10.331, 2.786, 9.672], [3.149, 4.669, 7.035], [3.435, 9.307, 0.876], [3.811, 6.635, 10.377], [4.236, 10.028, 3.401], [1.656, 7.579, 2.852], [8.697, 0.414, 2.889], [0.631, 4.97, 7.843], [2.299, 5.64, 4.657], [7.304, 4.802, 5.827], [4.394, 6.862, 7.96], [8.762, 5.697, 3.301], [8.925, 2.757, 7.388], [1.74, 9.811, 8.951], [1.45, 2.549, 6.921], [6.193, 6.128, 0.135], [8.169, 1.154, 0.295], [9.279, 9.188, 6.159], [3.926, 9.57, 7.717], [9.563, 7.664, 8.343], [6.906, 9.842, 7.73], [6.869, 7.86, 5.486], [7.743, 8.586, 0.108], [9.234, 1.283, 5.506], [3.264, 4.2, 2.096], [1.588, 2.531, 3.74], [6.516, 2.178, 2.726], [5.992, 9.816, 1.431], [0.7, 5.267, 2.453]]}}, "structure_relaxed_by_dft": {"cubic_cell_side_angstrom": 10.364, "positions_angstrom": {"Al": [[4.874, 5.559, 9.309], [10.289, 1.605, 6.885], [2.404, 2.491, 2.242], [5.323, 2.76, 9.13], [4.433, 0.331, 1.419], [8.08, 1.825, 1.978], [9.432, 4.96, 1.874], [8.296, 7.778, 6.567]], "Hf": [[1.512, 9.216, 1.694], [9.809, 10.072, 4.339], [0.423, 6.255, 9.322], [2.391, 6.085, 1.532], [2.756, 9.594, 4.83], [6.998, 6.086, 4.197], [1.966, 3.645, 5.239], [2.946, 0.917, 7.557], [9.171, 4.698, 6.681], [5.573, 8.362, 7.178], [7.46, 1.095, 6.581], [3.22, 8.324, 9.315], [7.85, 6.818, 9.62], [5.307, 3.526, 1.655], [5.374, 7.758, 1.194], [6.656, 10.334, 9.799], [5.109, 1.529, 4.289], [2.18, 3.744, 8.693], [0.266, 6.512, 4.107], [0.496, 0.906, 9.997], [8.339, 3.06, 9.501], [5.301, 4.119, 6.37], [0.53, 8.922, 7.422], [3.046, 6.635, 6.289]], "Mg": [[5.797, 8.888, 4.11], [8.523, 8.987, 1.871], [4.092, 5.237, 3.713]], "O": [[4.187, 8.257, 5.517], [4.06, 3.967, 9.854], [9.926, 0.419, 8.16], [2.246, 1.825, 9.234], [5.318, 8.647, 9.507], [0.091, 4.407, 5.18], [7.138, 7.165, 7.789], [6.407, 0.116, 5.075], [9.359, 6.161, 0.532], [5.839, 4.46, 8.244], [3.613, 0.887, 5.568], [8.813, 3.383, 1.475], [4.098, 6.802, 2.456], [4.082, 3.38, 4.716], [1.308, 0.105, 6.249], [6.658, 7.66, 2.794], [6.516, 3.394, 0.117], [6.858, 1.835, 8.506], [9.338, 6.583, 5.84], [4.99, 1.188, 10.206], [10.208, 9.684, 0.811], [1.505, 7.579, 0.255], [1.287, 10.091, 3.549], [4.278, 2.413, 7.678], [1.753, 1.112, 1.301], [1.644, 4.949, 10.237], [1.866, 7.318, 8.025], [9.557, 8.26, 3.492], [8.645, 5.016, 8.761], [5.932, 4.853, 2.97], [4.943, 5.854, 5.362], [4.095, 1.877, 2.299], [1.483, 7.977, 5.619], [6.263, 2.447, 5.758], [10.319, 2.785, 9.66], [3.162, 4.659, 7.009], [3.436, 9.274, 0.873], [3.803, 6.62, 10.351], [4.226, 10.005, 3.388], [1.668, 7.576, 2.869], [8.685, 0.431, 2.883], [0.657, 4.943, 7.81], [2.302, 5.629, 4.654], [7.306, 4.811, 5.802], [4.402, 6.836, 7.941], [8.743, 5.689, 3.328], [8.912, 2.756, 7.383], [1.715, 9.782, 8.942], [1.457, 2.532, 6.912], [6.19, 6.135, 0.121], [8.178, 1.164, 0.285], [9.234, 9.195, 6.155], [3.89, 9.529, 7.692], [9.556, 7.686, 8.391], [6.893, 9.828, 7.731], [6.857, 7.829, 5.464], [7.702, 8.583, 0.136], [9.225, 1.302, 5.492], [3.24, 4.182, 2.089], [1.583, 2.514, 3.741], [6.485, 2.167, 2.707], [5.97, 9.821, 1.422], [0.699, 5.268, 2.457]]}}, "run_times": ["melt and quench on the learned potential PET-MAD-S 1.6, 3 runs (97 to 100 atoms): 5,415 to 5,777 s each on 4 vCPUs (Intel Xeon).", "r²SCAN+rVV10 relaxation in VASP, 6 runs (97 to 100 atoms): 268 to 556 s each on 16 vCPUs (AMD EPYC, Intel Xeon).", "r²SCAN response to a field in VASP, 4 runs (98 to 100 atoms): 794 to 1,299 s each on 16 vCPUs (AMD EPYC, Intel Xeon).", "r²SCAN+rVV10 force constants in VASP, 4 runs (98 to 100 atoms): 288 to 723 s each on 16 vCPUs (AMD EPYC).", "r²SCAN+rVV10 elastic constants in VASP, 6 runs (97 to 100 atoms): 693 to 1,341 s each on 16 vCPUs (AMD EPYC, Intel Xeon).", "HSE06 levels in VASP, 4 runs (98 to 100 atoms): 155 to 241 s each on 16 vCPUs (AMD EPYC).", "r²SCAN optical spectrum in VASP, 4 runs (98 to 100 atoms): 534 to 723 s each on 16 vCPUs (AMD EPYC, Intel Xeon).", "melt and quench on the learned potential PET-MAD-S 1.6 (with VASP's single points, to correct its pressure), 3 runs (98 to 100 atoms): 6,756 to 7,122 s each on 4 vCPUs (AMD EPYC, Intel Xeon)."]}